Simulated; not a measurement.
{"fragment": "SiH3SiH2", "formula": "Si2H5", "covered_by": "O*, 12 in the cell, or 12.3 a nm²", "face": "CsCl-type RuSi(110)", "about": "Part of a network of reactions for the thermal atomic layer deposition of RuSi on itself. The slab was cut from the crystal at rev-vdW-DF2's lattice (a = 2.931 Å), and is 6.3 Å thick, with its lowest 50% of atoms held and Ru and Si outermost. In rev-vdW-DF2 it had the lowest surface energy of 8 endings of 5 low-index faces that aren't polar, each in its smallest cell, at chemical potentials midway between those of the film's equilibria with its two neighbouring solids. In rev-vdW-DF2's tests of this slab with Cl, CO and an adatom, a finer k-mesh than the energies' moved an energy of adsorption by up to 0.03 eV (1.5%), a wider cell (where the site was the same) by 0.02 eV (1.1%), and more held layers by 0.04 eV (2.2%), where the percentages are of those energies' mean size. The film is taken to be this form of the crystal, though it may grow in another, or be amorphous.", "method": "Plane-wave PAW DFT in our DFT code. rev-vdW-DF2 made the structures and vibrations, from starts that learned potentials proposed, and r²SCAN+rVV10, optB88-vdW and RPBE are single points on those structures. optB88-vdW is close kin to rev-vdW-DF2, so their agreement shows little. RPBE has no dispersion, so it binds large fragments too weakly, to the slab and to each other. A star marks what is adsorbed. Energies are electronic, with no zero-point energy unless they say so. PET-MAD ran with D3 dispersion. The slab is Ru32Si32, with its lowest 32 atoms held, in a cell of 0.97 nm² by 25 Å, with a dipole correction. Its k-mesh is 2×2 shifted for structures and 3×3 for energies, which are extrapolated from a Gaussian smearing of 0.2 eV. Each energy had a search for lower electronic states. rev-vdW-DF2's also tested for a magnet, and the other methods have spin only where it found one. In a bond or a structure the slab's atoms are marked (s) and the layer's (l), and z is from the slab's highest atom under the layer alone. Atoms count as bonded within 1.22 times the sum of their covalent radii plus 0.1 Å, and hollows of different stacking aren't told apart. Wavenumbers are with the slab held still, so by the reduced mass the stretch of a bond to one of its atoms is too low, by up to about half where that atom is much the lighter. The layer is held still too, so the stretch of a heavy atom's bond to one of its light atoms can be several times too low. The layer's copies are spectators, and whatever the equation names is added to them. Every structure has that same count, which stay whole on the slab but are arranged anew, and its energy is taken against the layer alone, as its own search arranged it, which needn't be the lowest way. What is added can squeeze the spectators into the rest of a small cell, which can cost more than on a wide face at this coverage. Only a metal atom that is added, bare or in a complex, may bond to spectators, and not if one of its ligands is their like. Any other bond to one counts as another species, and so as another step. Whether such a layer would form, or last at a process's temperature, isn't tested here.", "the_layer_alone_in_rev-vdW-DF2": {"copies_by_their_bonds": {"O to 2 Si": 6, "O to 2 Ru and 1 Si": 4, "O to 1 Ru and 2 Si": 2}, "it_rebuilds_the_face": "It moves atoms of the slab by up to about 1.5 Å."}, "known_errors": ["Against 9 binding energies of H, O and small molecules on Ru, Rh and Ir, derived from measurements, the mean absolute error was 0.33 eV (29% of the mean size) in rev-vdW-DF2, 0.49 (43%) in r²SCAN+rVV10, 0.33 (29%) in optB88-vdW and 0.29 (25%) in RPBE. In rev-vdW-DF2, all of them were too strong. RPBE's error is mostly that of NH₃ and two alkanes, which it binds too weakly or not at all. In rev-vdW-DF2, 7 differences between them of over 0.2 eV (0.61 on average) were 25% off, and 100% had the right sign. So rev-vdW-DF2 missed our pass mark (0.2 eV and 25%, with differences under 50% off and 85% right in sign). Trends between faces are barely tested. No measured case had a halogen, a precursor or a large ligand, or was on Mo or a compound.", "That check is of clean faces. Among spectators only two values were checked, water's binding among O on Ru and CO's barrier to burning among O on Rh (with 0.44 of a layer, against the measured 0.5), and the mean absolute error was 0.18 eV (20% of the mean size) in rev-vdW-DF2, 0.33 (37%) in r²SCAN+rVV10, 0.18 (21%) in optB88-vdW and 0.27 (30%) in RPBE. These are too few for a pass.", "A lower arrangement may exist. A fragment that is no step's reactant has seldom had such a start.", "Of 161 random states and tops on covered faces, a search twice as long from another seed found one lower by over 0.1 eV for 29 (18%), by 1.12 eV at most, and only a higher one for 25. It found one for 1 of the 2 that had none.", "In 14 random cases with no spin in the narrower cells, VASP's r²SCAN+rVV10 gave the saddles' heights over their two ends within 0.008 eV of this program's on average (1.0% of their mean size), and 0.04 eV at worst."], "search": "The learned potential PET-MAD relaxed 128 starts, and then 96 changes to the lowest. One more had DFT's state on the clean face, held while the spectators settled. Some were set aside, as it bonded to a spectator (71 starts); one of the slab's atoms left its site (9 starts); two spectators came within bonding distance (4 starts); it broke up (1 start). Another learned potential relaxed the lowest again. DFT relaxed 4 of the proposed structures.", "reaction": "2 SiH4(g) → SiH3SiH2* + 1.5 H2(g)", "its_energy_eV": {"covered": {"rev-vdW-DF2": -0.24, "r²SCAN+rVV10": -0.36, "optB88-vdW": -0.16, "RPBE": 0.84, "range": "1.20 eV, 300% of their mean size (0.20 eV without RPBE)", "signs": "differ, but only by RPBE's"}, "clean": {"rev-vdW-DF2": -2.38, "r²SCAN+rVV10": -2.55, "optB88-vdW": -2.12, "RPBE": -1.42}}, "rise_from_the_clean_face_eV": {"rev-vdW-DF2": 2.14, "r²SCAN+rVV10": 2.19, "optB88-vdW": 1.96, "RPBE": 2.26, "range": "0.30 eV, 14% of their mean size (0.23 eV without RPBE)", "signs": "agree"}, "in_rev-vdW-DF2": {"bonded": "Si to 2 Ru and 2 Si; H to 1 Ru", "bonded_on_the_clean_face": "Si to 2 Ru and 2 Si; Si to 2 Ru; H to 1 Ru", "bonds_to_the_slab_Å": {"Si1–Ru(s)": [2.5, 3.03], "Si1–Si(s)": [2.75, 2.81], "H2–Ru(s)": [2.0]}, "own_bonds_Å": {"Si1–H2": 1.56, "Si1–H3": 1.5, "Si1–Si4": 2.36, "Si4–H5": 1.49, "Si4–H6": 1.49, "Si4–H7": 1.5}, "bader_charge_e": 0.17, "bader_charges_e": {"Si1": 1.19, "H2": -0.56, "H3": -0.59, "Si4": 2.04, "H5": -0.64, "H6": -0.63, "H7": -0.64}, "work_function_eV": {"the_layer_alone": 5.44, "with_it": 5.15}, "wavenumbers_cm-1": "66 86 123 139 165 211 394 431 477 485 688 705 831 900 904 926 1786 2086 2140 2163 2173", "to_the_nearest_spectators_Å": ["H2–O(l) 2.39", "H6–O(l) 2.81", "Si1–O(l) 2.93"], "structure_Å": "Si1 0.00 0.00 0.78; H2 1.02 -1.17 0.57; H3 -0.98 -0.71 1.67; Si4 1.33 1.35 2.19; H5 2.57 1.85 1.52; H6 0.52 2.51 2.67; H7 1.69 0.48 3.35; Si(s) 1.22 0.98 -1.55; Si(s) -0.81 -1.60 -1.31; Ru(s) 1.64 -1.47 -1.30; Ru(s) -1.21 0.79 -1.26; O(l) 1.79 -3.27 -0.26; O(l) -1.19 4.25 1.27; O(l) -2.41 1.66 0.66"}, "doubts": ["Some of these results are doubtful; see the notes after them."], "notes_on_the_results": {"doubts": ["SiH3SiH2*, with the layer, moves an atom of the slab by about 2.09 Å, so it doesn't simply lie on the face as that was cut.", "SiH3SiH2* on the clean face is 0.63 eV higher in rev-vdW-DF2 in the lowest pose found with no bond past the usual limit.", "In rev-vdW-DF2 1 of 6 starts of SiH3SiH2* on the clean face didn't stay as they were. The lowest of those became SiH2SiH2* + H*, 0.37 eV above the given state, which may be short-lived."]}, "run_times": ["a search for a fragment's layers with the learned potential PET-MAD (84 atoms): 2,364 s on 16 vCPUs (AMD EPYC).", "anneals by molecular dynamics, and relaxations with a learned potential, and not DFT (76 atoms): 105 s on one shared H100.", "relaxations with a learned potential, and not DFT, 2 runs (76 to 83 atoms): 1 to 3 s each on one shared H100.", "rev-vdW-DF2 relaxation of a slab in our DFT code, 8 runs (76 to 83 atoms): 76 to 119 s each on 16 vCPUs (AMD EPYC, Intel Xeon).", "rev-vdW-DF2 single point on a slab in our DFT code, with a search for lower electronic states, 6 runs (76 to 83 atoms): 17 to 530 s each on 16 vCPUs (AMD EPYC, Intel Xeon).", "a search for a fragment's poses with the learned potential PET-MAD (71 atoms): 102 s on 16 vCPUs (AMD EPYC).", "a search for a fragment's poses among spectators with the learned potential PET-MAD (83 atoms): 1,537 s on 16 vCPUs (Intel Xeon).", "a search for spectators' places around a held fragment with the learned potential PET-MAD (83 atoms): 253 s on 16 vCPUs (Intel Xeon).", "r²SCAN+rVV10 single point on a slab in our DFT code, with a search for lower electronic states, 3 runs (76 to 83 atoms): 94 to 266 s each on 16 vCPUs (AMD EPYC, Intel Xeon).", "optB88-vdW single point on a slab in our DFT code, with a search for lower electronic states, 3 runs (76 to 83 atoms): 33 to 82 s each on 16 vCPUs (AMD EPYC, Intel Xeon).", "RPBE single point on a slab in our DFT code, with a search for lower electronic states, 3 runs (76 to 83 atoms): 26 to 95 s each on 16 vCPUs (AMD EPYC, Intel Xeon).", "rev-vdW-DF2 force constants of an adsorbate by finite differences in our DFT code, 2 runs (83 atoms): 295 to 379 s each on 16 vCPUs (AMD EPYC, Intel Xeon)."]}